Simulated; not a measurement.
{"formula": "BaCuZn2F8", "space_group": "P-1", "property": "electronic permittivity and Born charges", "method": {"name": "HSE06 perturbation theory, with the ions held, on the structure from r²SCAN, in its magnetic order", "program": "dft", "known_error": "In our tests of HSE06 on 15 magnetic insulators, beside four in which it gave no value or didn't finish, the electronic permittivity was typically 6% from the measured one, and no crystal's mean error was much over 10%, except in two compounds of Eu, whose values were 20 and 51% too high."}, "notes": ["The indices and the reflectance, at normal incidence, hold well below the gap and above the vibrations, and the polarisability is by Clausius and Mossotti's relation. A single permittivity is a mean over directions, and the single index and the reflectance follow from the mean electronic permittivity. The principal indices are listed lowest first, and the birefringence is their spread.", "Tensors have x along a and y in the plane of a and b, and a Born tensor is that of the atom at its site's listed position, with a row for each direction of the field. An element's sites are numbered in the structure's order.", "The structure's stability wasn't tested in HSE06.", "The remaining notes are on the crystal's structure and ground state.", "r²SCAN can choose the wrong magnetic order, or give one to a crystal that really has none."], "caution": "Some of these results are doubtful; see the notes after them.", "structure": {"cell": {"a": 4.589, "b": 5.078, "c": 7.572, "alpha": 85, "beta": 90.75, "gamma": 83.06}, "sites": [["Ba", "1a", 0, 0, 0], ["Cu", "1b", 0, 0, 0.5], ["Zn", "2i", 0.4651, 0.4556, 0.6868], ["F", "2i", 0.1333, 0.772, 0.324], ["F", "2i", 0.1554, 0.7554, 0.71], ["F", "2i", 0.3542, 0.2827, 0.4782], ["F", "2i", 0.4368, 0.2729, 0.9164]], "relaxed_in": "r²SCAN", "starting_structure": "a calculated one from the Alexandria database"}, "values": {"electronic_permittivity": 2.21, "refractive_index": 1.49, "principal_refractive_indices": [1.449, 1.491, 1.515], "birefringence": 0.065, "reflectance_below_the_gap": 0.038, "electronic_polarisability_Å3_per_formula_unit": 11.9, "electronic_permittivity_tensor": [[2.16, -0.05, -0.03], [-0.05, 2.17, -0.04], [-0.03, -0.04, 2.28]], "born_charges_e": [{"site": "Ba", "mean": 2.63, "tensor": [[2.69, -0.01, -0.1], [0.01, 2.16, -0.01], [-0.13, -0.15, 3.05]]}, {"site": "Cu", "mean": 2.12, "tensor": [[1.87, -0.08, -0.01], [0.03, 2.24, -0.02], [0.01, 0.1, 2.26]]}, {"site": "Zn", "mean": 2.13, "tensor": [[2.05, -0.25, -0.16], [-0.33, 2.17, -0.19], [-0.15, -0.17, 2.17]]}, {"site": "F1", "mean": -1.12, "tensor": [[-1.04, 0.35, 0.09], [0.3, -1.05, -0.13], [0.05, -0.13, -1.27]]}, {"site": "F2", "mean": -1.13, "tensor": [[-0.92, 0.38, -0.03], [0.35, -1.22, 0.05], [-0.01, 0.02, -1.26]]}, {"site": "F3", "mean": -1.09, "tensor": [[-1.1, -0.37, 0.04], [-0.29, -1.11, 0.03], [0.04, -0.01, -1.05]]}, {"site": "F4", "mean": -1.17, "tensor": [[-1.27, -0.08, 0.1], [-0.05, -0.99, 0.25], [0.12, 0.3, -1.24]]}]}, "ground_state": {"method": "r²SCAN", "program": "dft", "energy_above_hull_meV_per_atom": 102, "magnetic_order": "ferromagnetic", "kind_of_order_is_decided_in_this_method": false}, "notes_on_the_results": {"notes": ["Where the gap without exact exchange is narrow or closed, as it is here, HSE06's electronic permittivity can be far off.", "The remaining notes are on the crystal's structure and ground state.", "The magnetic order is undecided, since the lowest states are too close to rank with confidence.", "Without a U, the gap in r²SCAN of a compound with moments on an open d shell can be several times too narrow."]}, "run_times": {"this_property": ["HSE06 single point (12 atoms, 60 k-points, spin-polarised): 49 s on 16 vCPUs (Intel Xeon).", "HSE06 DFPT permittivity and Born charges with their ground state (12 atoms, 60 k-points, further k-points of its own for the field's response, spin-polarised): 6.5 min on 32 vCPUs (Intel Xeon).", "Together these used 3.7 vCPU-hours."]}}